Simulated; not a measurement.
{"formula": "SbSe2", "space_group": "C2/m", "property": "point defect", "of": {"defect": "N on Se's site", "site": ["Se", "4i", 0.3463, 0, 0.3961]}, "method": {"name": "HSE06 supercell at one k-point, with the atoms held where r²SCAN+rVV10 left them after a search in PBEsol, and corrected for its size", "program": "VASP 6.6.1, with our DFT code for the band gap and the permittivities, and pydefect 0.10.1 for the correction"}, "notes": ["Charges from +3 to −1 were calculated, in a supercell of 48 atoms whose images lie 11.3 Å apart. There, at one mean-value k-point, away from Γ, VASP relaxed 17 defect structures with PBEsol, and then, with r²SCAN+rVV10, the best at each charge that the defect held. A relaxation stops, often at its first step in the second functional, once it is predicted to gain under 4 meV more in the first or 8 meV in the second, and that gain is counted. One that runs out of steps may have up to 50 meV left. The size correction (after Kumagai and Oba) uses a static permittivity of 9 to over 200 by axis. Of two sites it is on the one that is lowest at a charge of −1, by 0.15 eV in PBEsol. Its other charges were started only there, and on another site its levels may differ.", "Only the nearest neighbours are listed, so longer bonds may be left out.", "The remaining notes are on the crystal's structure and ground state.", "Without spin–orbit coupling, a narrow gap in r²SCAN+rVV10 of a compound of Sb, Te, Hg or Tl can be too wide as well as too narrow."], "caution": "Some of these results are doubtful; see the notes after them.", "values": {"host_band_gap_eV": 1.21, "stable_charges": [0, -1], "further_charges_may_be_stable": true, "transition_levels": [{"charges": "0/-1", "above_valence_band_eV": null, "below_conduction_band_eV": null}]}, "structure": {"cell": {"a": 11.287, "b": 4.031, "c": 7.951, "beta": 109.73}, "sites": [["Sb", "4i", 0.1056, 0, 0.3264], ["Se", "4i", 0.3463, 0, 0.3961], ["Se", "4i", 0.389, 0, 0.927]], "relaxed_in": "r²SCAN+rVV10", "starting_structure": "a calculated one from the Alexandria database"}, "ground_state": {"method": "r²SCAN+rVV10", "program": "our DFT code", "energy_above_hull_meV_per_atom": 10, "magnetic_order": "none"}, "notes_on_the_results": {"notes": ["VASP then ran HSE06 on three of the defect's structures and on the perfect cell, with the atoms held. Those are the states that were stable in r²SCAN or might become so, and the hybrid hasn't tested any other charge. The valence-band top is the perfect cell's highest level, moved by r²SCAN's step from its k-point to the true top, and the gap of 1.2 eV is HSE06's by our DFT code. These values leave out spin–orbit coupling, which narrows the ground state's gap by 0.07 eV.", "As the Fermi level rises through the gap, the defect's charge goes from 0 to −1. (0/−1) isn't settled: at a charge of 0, the search for a trapped hole found only one that has at most a quarter of its orbital on any one atom, and whose depth this method can't give. It isn't known whether the defect can turn positive.", "Counting from the valence-band top, the study from r²SCAN+rVV10's energies, in the same gap, has (0/−1) not settled.", "At a charge of −1, it has 3 Sb at 2.07 to 2.16 Å, where Se had 3 Sb at 2.58 to 2.90 Å, and lies 0.7 Å off the site.", "In HSE06 some of the charge is in a band at a charge of 0, so that state is left out.", "At a charge of +3, HSE06 leaves a force of 0.8 eV/Å, net of any in the perfect cell, on an atom of a localised state that misses being stable by 0.28 eV, so that state might gain up to some tenths of an eV by relaxing.", "These further numbers aren't settled. A state at a charge of 0 isn't counted, since some of the charge is in a band. If it is counted, then by HSE06's own states, at +3, 0 and −1, (0/−1) lies 0.01 eV inside the valence band. The energy of a hole in a wide orbital depends on the cell. At its one k-point, the perfect crystal's highest filled level lies 0.19 eV below the valence-band top, and the hole gains up to 0.10 eV by exchange with itself.", "The remaining notes are on the crystal's structure and ground state.", "The crystal lies 10 meV per atom above another structure of this formula, one built by analogy with a form of BiSe₂, in space group C2/m too but with its atoms arranged differently."], "on_the_method": {"known_error": "Only two deep acceptors' levels were checked, which were 0.06 and 0.13 eV deeper than measured."}}, "run_times": {"this_property": ["Our DFT code, r²SCAN single point, 2 runs (6 atoms): 6 s (60 k-points) and 11 s (240 k-points) on 4 vCPUs (AMD EPYC).", "Our DFT code, r²SCAN single point with band energies, 5 runs (6 atoms, 60 k-points): from 6 s (bands at 11 k-points) to 11 s (bands at 114 k-points) on 4 vCPUs (AMD EPYC), summing to 42 s.", "Our DFT code, HSE06 single point with band energies (6 atoms, 108 k-points, bands at 7 k-points): 2.0 min on 16 vCPUs (AMD EPYC).", "Our DFT code, r²SCAN single point with band energies (6 atoms, 144 k-points, bands at 4 k-points): 7 s on 4 vCPUs (AMD EPYC).", "Our DFT code, r²SCAN DFPT Γ-point phonons, permittivity and Born charges with their ground state (6 atoms, 144 k-points, 450-point k-mesh for the density and further k-points of its own for the field's response): 95 s on 16 vCPUs (AMD EPYC).", "Our DFT code, r²SCAN DFPT Γ-point phonons with their ground state (6 atoms, 576 k-points): 47 s on 16 vCPUs (AMD EPYC).", "pydefect, finite-size charge corrections, 29 runs: 2 to 5 s each on 4 vCPUs, summing to 1.7 min.", "Its runs, timed or not, include those on the perfect crystal, and the semilocal search for the defect's structures."]}}